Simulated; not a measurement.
{"formula": "HfNiZn11", "space_group": "C2/m", "property": "electric field gradients and quadrupole couplings", "method": {"name": "r²SCAN", "program": "our DFT code", "known_error": "In our tests on 74 crystals, 83 quadrupole couplings of various elements lay typically 10% from the measured ones, and within 25% four times in five, though small ones can be far off."}, "notes": ["The gradients are for atoms at rest. Vzz is the tensor's principal value of largest size. A coupling is the size of eQVzz/h, for the isotope's tabulated quadrupole moment Q (Stone, IAEA, INDC(NDS)-0833, 2021). A site's number counts its element's sites in the structure's order.", "Spin–orbit coupling is left out, which can move the gradients at and beside Hf. In our tests it moved some heavy elements' by next to nothing, and Bi's in Bi₂Se₃ by over half.", "The gradient at Ni is less sure than the known error says. In our repeats of gradients over 0.3 × 10²¹ V/m² that passed our other checks, our DFT code's and VASP's sizes differed by over a quarter at 17 of 48 sites of Ni and 12 of 44 of Ir, against 4% of all others."], "caution": "Some of these results are doubtful; see the notes after them.", "structure": {"cell": {"a": 4.979, "b": 12.18, "c": 6.526, "beta": 112.21}, "sites": [["Hf", "2a", 0, 0, 0], ["Ni", "2c", 0, 0, 0.5], ["Zn", "2d", 0, 0.5, 0.5], ["Zn", "4e", 0.25, 0.25, 0], ["Zn", "8j", 0.1124, 0.3955, 0.2145], ["Zn", "8j", 0.1626, 0.1708, 0.3549]], "relaxed_in": "r²SCAN", "starting_structure": "a calculated one from the Alexandria database"}, "values": {"sites": {"Hf": {"Vzz_1e21_V_per_m2": -6.37, "asymmetry": 0.25, "isotope": "177Hf", "quadrupole_coupling_size_MHz": 519, "highest_NQR_line_MHz": 111}, "Ni": {"Vzz_1e21_V_per_m2": 1.33, "asymmetry": 0.33, "isotope": "61Ni", "quadrupole_coupling_size_MHz": 5.19, "highest_NQR_line_MHz": 2.64}, "Zn1": {"Vzz_1e21_V_per_m2": -4.49, "asymmetry": 0.69, "Vzz_axis": "towards a neighbouring Ni", "isotope": "67Zn", "quadrupole_coupling_size_MHz": 13.2, "highest_NQR_line_MHz": 3.69}, "Zn2": {"Vzz_1e21_V_per_m2": 1.91, "asymmetry": 0.49, "Vzz_axis": "at 86° to its shortest bond (to Zn)", "isotope": "67Zn", "quadrupole_coupling_size_MHz": 5.64, "highest_NQR_line_MHz": 1.62}, "Zn3": {"Vzz_1e21_V_per_m2": 3.05, "asymmetry": 0.88, "Vzz_axis": "at 89° to its shortest bond (to Ni)", "isotope": "67Zn", "quadrupole_coupling_size_MHz": 9.01, "highest_NQR_line_MHz": 2.43}, "Zn4": {"Vzz_1e21_V_per_m2": 3.54, "asymmetry": 0.47, "Vzz_axis": "at 76° to its shortest bond (to Ni)", "isotope": "67Zn", "quadrupole_coupling_size_MHz": 10.5, "highest_NQR_line_MHz": 3.02}}}, "ground_state": {"method": "r²SCAN", "program": "our DFT code", "energy_above_hull_meV_per_atom": 13, "magnetic_order": "none"}, "notes_on_the_results": {"notes": ["At Zn2, a coarser mesh of k-points changes the gradient by 6%.", "At Hf and Ni, a coarser mesh of k-points may change the gradient by up to a quarter, or by 0.04 × 10²¹ V/m² where it is small.", "Where the asymmetry is near 1, Vzz's sign and axis say little."]}, "run_times": {"this_property": ["Our DFT code, r²SCAN single point with electric field gradients, 2 runs (13 atoms): 22 s (480 k-points) and 39 s (1,120 k-points) on 16 vCPUs (AMD EPYC)."]}}